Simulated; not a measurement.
{"formula": "Ni3Cu3Zn2", "space_group": "Pmmm", "property": "relaxed structure and formation energy", "method": {"name": "r²SCAN", "program": "dft", "known_error": "On alloys and other crystals with few anions or none in our tests, it missed measured formation enthalpies by 0.05 eV per atom and volumes by 1.5% on average. Its competing phases and elements may have used one too. Put on one zero, their energies agreed within 0.13 meV per atom in nine of ten, but about one magnetic run in fifty ended in another state."}, "notes": ["A learned potential took the relaxation's first steps, and DFT finished it. No distortion of lower symmetry was looked for, except any that an order of spins or orbitals brings, so the crystal may be unstable against one.", "The hull is built from a list of measured and predicted phases of these elements, in the same method. Most of those were relaxed by a learned potential and then loosely by DFT, which in a few left the potential's cell as it was.", "In our tests the cohesive energies of 22 transition metals missed by 0.4 eV per atom on average, and a compound carries its elements' errors in proportion.", "The states at the Fermi level are averaged over about 0.1 eV.", "A label such as Ni1 counts that element's sites, in the structure's order.", "The formation energy is relative to ferromagnetic fcc Ni, fcc Cu and hcp Zn.", "Our list of phases has no other structure of this formula, so none was compared."], "values": {"formation_energy_eV_per_atom": -0.113, "energy_above_hull_meV_per_atom": 14, "cohesive_energy_eV_per_atom": 3.69, "band_gap_eV": 0.0, "states_at_fermi_level_per_eV_per_atom": 0.39, "unenhanced_sommerfeld_coefficient_mJ_per_K2_per_mol_of_atoms": 0.91, "density_g_per_cm3": 9.09, "volume_Å3_per_atom": 11.36, "magnetic_order": "none", "dimensions_of_bonding": 3, "is_polar": false, "nearest_neighbours_Å": {"Ni–Zn": 2.47, "Ni–Cu": 2.48, "Cu–Cu": 2.5}, "neighbours": {"Ni1": "4 Zn at 2.47 Å, 4 Cu at 2.51 Å and 4 Ni at 2.56 Å [cuboctahedron]", "Ni2": "4 Zn at 2.51 Å and 8 Cu (4 at 2.53 and 4 at 2.56 Å) [cuboctahedron]", "Ni3": "4 Cu at 2.48 Å, 4 Zn at 2.50 Å and 4 Ni at 2.56 Å [cuboctahedron]", "Cu1": "4 Cu at 2.50 Å, 4 Zn at 2.54 Å and 4 Ni at 2.56 Å [cuboctahedron]", "Cu2": "6 Ni (2 at 2.48, 2 at 2.51 and 2 at 2.53 Å), 2 Cu at 2.50 Å and 4 Zn at 2.56 Å [cuboctahedron]", "Zn": "6 Ni (2 at 2.47, 2 at 2.50 and 2 at 2.51 Å) and 6 Cu (2 at 2.54 and 4 at 2.56 Å) [cuboctahedron]"}, "shortest_distances_of_other_pairs_Å": {"Zn–Zn": 3.4}, "lowest_mixture_of_other_formulas": [{"formula": "NiZn", "space_group": "P4/mmm", "share_of_atoms": 0.5, "formation_energy_eV_per_atom": -0.254, "structure_is_from": "the Materials Project"}, {"formula": "Cu", "share_of_atoms": 0.375}, {"formula": "Ni", "share_of_atoms": 0.125}], "energy_above_that_mixture_meV_per_atom": 14}, "structure": {"cell": {"a": 3.583, "b": 3.66, "c": 6.93}, "sites": [["Ni", "1a", 0, 0, 0], ["Ni", "1c", 0, 0, 0.5], ["Ni", "1f", 0.5, 0.5, 0], ["Cu", "1h", 0.5, 0.5, 0.5], ["Cu", "2r", 0, 0.5, 0.2477], ["Zn", "2s", 0.5, 0, 0.2455]], "relaxed_in": "r²SCAN", "before_relaxation": {"source": "a calculated one from the Alexandria database", "space_group": "Pmmm", "cell": {"a": 3.642, "b": 3.719, "c": 6.996}, "sites": [["Ni", "1a", 0, 0, 0], ["Ni", "1c", 0, 0, 0.5], ["Ni", "1f", 0.5, 0.5, 0], ["Cu", "1h", 0.5, 0.5, 0.5], ["Cu", "2r", 0, 0.5, 0.2473], ["Zn", "2s", 0.5, 0, 0.2454]]}}, "notes_on_the_results": {"notes": ["The relaxed crystal is itself among the listed phases, one from Alexandria.", "No lower state came from starting with parallel or opposed spins. The first, coarse run had moments, which died in the relaxation."]}, "run_times": {"relaxation_and_ground_state": ["The learned potential PET-OMat, first guess at the structure, which DFT may not use (8 atoms): 12 s on 4 vCPUs (AMD EPYC).", "r²SCAN single point, 10 runs (8 atoms): from 9 s (384 k-points, light settings) to 25 s (968 k-points) on 4 vCPUs (AMD EPYC), summing to 2.6 min.", "r²SCAN single point, 2 runs (16 atoms, 192 k-points, spin-polarised, light settings): 17 to 18 s each on 16 vCPUs (AMD EPYC).", "r²SCAN relaxation, 2 runs (8 atoms, 392 k-points, spin-polarised, 6 steps): 18 to 21 s each on 16 vCPUs (AMD EPYC).", "r²SCAN single point with band energies (8 atoms, 486 k-points, bands at 394 k-points): 15 s on 16 vCPUs (AMD EPYC).", "Together these used 35 vCPU-minutes."]}}